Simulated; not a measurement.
{"formula": "CdPtGeO5", "space_group": "C2/c", "property": "point defect", "of": {"defect": "Ge on Pt's site"}, "method": {"name": "r²SCAN supercell at one k-point, searched from several starting structures in PBEsol, corrected for its size, and set against HSE06's band edges", "program": "VASP 6.6.1, with our DFT code for the band edges and the permittivity, and pydefect 0.10.1 for the correction"}, "notes": ["Charges from +2 to −2 were calculated, in a supercell of 80 atoms whose images lie 10.1 Å apart. There, at one mean-value k-point, away from Γ, VASP relaxed 15 defect structures with PBEsol, and then, with r²SCAN, the best at each charge that the defect held. A relaxation stops, often at its first step in the second functional, once it is predicted to gain under 4 meV more in the first or 8 meV in the second, and that gain is counted. One that runs out of steps may have up to 50 meV left. The size correction (after Kumagai and Oba) uses a static permittivity of 9.5 to 16.1 by axis.", "An electron that might trap itself beside it wasn't sought. Only the nearest neighbours are listed, so longer bonds may be left out.", "The remaining notes are on the crystal's structure and ground state.", "The gap of an oxide of Zn, Cd, In or tetravalent Sn in r²SCAN is often half the real one."], "caution": "Some of these results are doubtful; see the notes after them.", "structure": {"cell": {"a": 6.69, "b": 8.858, "c": 7.206, "beta": 114.86}, "sites": [["Cd", "4e", 0, 0.3355, 0.25], ["Pt", "4a", 0, 0, 0], ["Ge", "4e", 0, 0.6848, 0.25], ["O", "4e", 0, 0.0933, 0.25], ["O", "8f", 0.1149, 0.2054, 0.6159], ["O", "8f", 0.1835, 0.4458, 0.9252]], "relaxed_in": "r²SCAN", "starting_structure": "a calculated one from the Alexandria database"}, "values": {"stable_charges": null, "transition_levels": null, "formation_energy_with_fermi_level_at_valence_band_top_eV": null, "formation_energy_with_fermi_level_in_mid_gap_eV": null}, "ground_state": {"method": "r²SCAN", "program": "our DFT code", "energy_above_hull_meV_per_atom": 38, "magnetic_order": "none"}, "notes_on_the_results": {"notes": ["The band edges are HSE06's, by our DFT code, 2.4 eV apart. Aligned by the mean electrostatic potential, HSE06's valence-band top lies 0.92 eV below r²SCAN's, and its conduction-band bottom 0.48 eV above r²SCAN's, whose gap is 0.97 eV with the supercell's settings. These values leave out spin–orbit coupling, which widens the ground state's gap by 0.07 eV. Unless it is said below, a deep level stays put while those edges move, so its depth changes by that edge's shift.", "The defect's levels aren't settled, since the search for a trapped hole found only one that has at most a quarter of its orbital on any one atom, and whose depth this method can't give.", "What follows is what came out all the same, and none of it is settled. The states that are counted give no level in the gap.", "At a charge of 0, it has 6 O at 1.84 to 1.96 Å, where Pt had 6 O at 1.98 to 2.01 Å.", "Formation energy, not settled: −0.28 eV with the Fermi level in mid-gap (−0.28 eV at the valence-band top and −0.28 eV at the conduction-band bottom), with chemical potentials, counted from the elements at 0 K, of −4.68 eV for Ge and −1.23 eV for Pt, in equilibrium with solid GeO₂ from the Materials Project, solid Cd₂Ge₃O₈ from Alexandria, solid Cd₂Pt₃O₈ (structure by analogy) and solid CdPt₃O₆ from the Materials Project. By these energies the crystal can't form from O₂ at 1000 K and 1 bar (−1.10 eV for O), so, of the growths that its competing phases allow, the one that needs the least of that gas is taken, whether or not it is the best. Where the energy is below zero, the defect would form until it had moved the Fermi level. These energies put the crystal 38 meV per atom above its competing phases of other formulas, so it is taken as level with them, which narrows the chemical potentials' range or fixes them.", "These further numbers aren't settled. At a charge of +1 the search for a trapped hole found one that is bound by 0.12 eV, but only 16% of it lies on its leading atom. The distortion that traps the hole costs 0.28 eV, so that its light would peak at 1.96 eV."], "on_the_method": {"known_error": "This sort of defect wasn't checked systematically, but donors' levels deeper than 0.1 eV were 0.4 eV from measured ones on average, and anion vacancies' 0.6 eV; formation energies were 0.5 eV off for Schottky and Frenkel pairs, nearly all in halides, and a like calculation of neutral oxygen vacancies was 0.8 eV off."}}, "run_times": {"this_property": ["Our DFT code, r²SCAN single point (16 atoms, 48 k-points): 11 s on 4 vCPUs (Intel Xeon).", "Our DFT code, HSE06 single point with band energies (16 atoms, 84 k-points, bands at 4 k-points): 83 s on 16 vCPUs (AMD EPYC).", "Our DFT code, r²SCAN single point with band energies (16 atoms, 120 k-points, bands at 4 k-points): 18 s on 4 vCPUs (Intel Xeon).", "Our DFT code, r²SCAN DFPT Γ-point phonons, permittivity and Born charges with their ground state (16 atoms, 144 k-points, further k-points of its own for the field's response): 2.0 min on 16 vCPUs (AMD EPYC).", "pydefect, finite-size charge corrections, 15 runs: 2 to 3 s each on 4 vCPUs (Intel Xeon), summing to 35 s.", "Its runs, timed or not, include those on the perfect crystal, and any on an element, but not those behind its hull of competing phases."]}}